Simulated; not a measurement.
{"formula": "CsAgRuCl6", "space_group": "C2", "property": "magnetic ground state among collinear orders", "method": {"name": "r²SCAN+rVV10", "program": "dft", "known_error": "On insulators without a U in our tests, it told rightly whether a magnet has a net moment or is an antiferromagnet in 124 of 135, missed measured ordered moments by 0.4 μB on average, and gave an order to 9 of 22 that really have none. Its competing phases and elements may have used any of our builds. Put on one zero, their energies agreed within 0.13 meV per atom in nine of ten, but about one magnetic run in fifty ended in another state."}, "notes": ["The moments are spins alone, and a site's is that within a sphere whose radius is about 0.4 of its atom's shortest bond. That holds only a third to three quarters of a 4d or 5d ion's spin.", "A label such as Cl1 counts that element's sites, in the structure's order.", "Without a U, the gap in r²SCAN+rVV10 of a compound with moments on an open d shell can be several times too narrow."], "caution": "Some of these results are doubtful; see the notes after them.", "values": {"magnetic_order": "antiferromagnetic", "kind_of_order_is_decided_in_this_method": true, "net_moment_μB_per_formula_unit": 0.0, "site_moments_μB": {"Ru": [1.24, -1.24], "Cl1": [0.05, -0.05], "Cl2": [0.03, -0.03]}, "list_of_orders": [{"order": "spins opposed in none of the Ru–Ru pairs at 6.64 Å and all at 7.47 Å", "energy_meV_per_magnetic_atom": -0.2}, {"order": "spins opposed in none of the Ru–Ru pairs at 6.64 Å and half at 7.47 Å", "energy_meV_per_magnetic_atom": -0.1}, {"order": "parallel spins", "energy_meV_per_magnetic_atom": 0}, {"order": "spins opposed in 1/3 of the Ru–Ru pairs at 6.64 Å and all at 7.47 Å", "energy_meV_per_magnetic_atom": 6.4}, {"order": "the ground state's order (spins opposed in 2/3 of the Ru–Ru pairs at 6.64 Å and none at 7.47 Å)", "energy_meV_per_magnetic_atom": 8.1}]}, "structure": {"cell": {"a": 6.877, "b": 11.06, "c": 7.424, "beta": 92.05}, "sites": [["Cs", "2a", 0, 0, 0], ["Ag", "2b", 0, 0.6852, 0.5], ["Ru", "2b", 0, 0.3276, 0.5], ["Cl", "4c", 0.1537, 0.4783, 0.6677], ["Cl", "4c", 0.1712, 0.1818, 0.6699], ["Cl", "4c", 0.2497, 0.3187, 0.2909]], "relaxed_in": "r²SCAN+rVV10", "starting_structure": "a calculated one from the Alexandria database"}, "ground_state": {"method": "r²SCAN+rVV10", "program": "dft", "energy_above_hull_meV_per_atom": 80}, "notes_on_the_results": {"notes": ["By their coarse meshes of k-points, the list's energies can be several meV off.", "The crystal's relaxation began in space group P312 with 9 atoms in the primitive cell, and didn't keep that symmetry.", "Spins are opposed in all of the Ru–Ru pairs at 6.51 Å and in none at 6.88 Å. The spins form alternating (010) layers, 5.5 Å apart. With its spins parallel, the net moment is 2.00 μB per formula unit, which counts the spin outside the spheres too.", "This is the lowest state found from seven collinear starts. The list's distances and energies, per Ru, are from rougher runs with fewer k-points, on the structure to which parallel spins first relaxed. With the two compared states relaxed and with the full k-points, this state lies 7.2 meV per Ru below parallel spins. The order that is lowest in the list ends 22 meV per Ru above this one. It seems to lack the change of structure that this one has. So that difference may be no coupling of the spins, and the pattern of the opposed spins is in doubt. The list leaves out further states, from +8.1 up.", "This order ends lower than in the list, after a relaxation that strains the crystal by up to 4.1% and shifts atoms by up to 0.33 Å.", "Parallel spins gain 15.4 meV per Ru by a distortion that changes the crystal's symmetry, to which an opposed order led, and the comparison allows for that.", "The ground state leaves out spin–orbit coupling, which is strong on Ru, and can change or remove the moments, and with them the order and any gap."]}}